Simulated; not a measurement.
{"formula": "HoCuS2", "space_group": "Pnma", "property": "dielectric response", "method": {"name": "r²SCAN perturbation theory, at 0 K", "program": "our DFT code", "known_error": "In our tests against measurements, in r²SCAN, electronic permittivities over 5, in transition metals' compounds, were typically 16% too high (12 crystals), and static ones under 20 in those compounds were 13% off (10, mostly measured at room temperature), but no tested crystal had 4f in the core without being an oxide."}, "notes": ["Our six compounds of Cu had electronic permittivities 15 to 38% too high.", "The indices and the reflectance, at normal incidence, hold well below the gap and above the vibrations, and the polarisability is by Clausius and Mossotti's relation. A single permittivity is a mean over directions, and the single index and the reflectance follow from the mean electronic permittivity. The principal indices are listed lowest first, and the birefringence is their spread.", "Tensors have x along a and y in the plane of a and b, and a Born tensor is that of the atom at its site's listed position, with a row for each direction of the field. An element's sites are numbered in the structure's order.", "The listed frequencies are harmonic, at Γ and transverse, with each degenerate set given once. Stability away from Γ wasn't calculated.", "The remaining notes are on the crystal's structure and ground state.", "Ho is calculated as trivalent, with its 4f electrons held in the core, so their moment and levels are left out. Its PAW file is pslibrary's, regenerated with an added f projector that was set by agreement with VASP.", "r²SCAN puts Cu's and Ag's filled d levels too high, so such a compound's gap is typically 0.6 to 1.1 eV too narrow, and can close."], "values": {"static_permittivity": 14.6, "electronic_permittivity": 7.16, "ionic_permittivity": 7.42, "refractive_index": 2.68, "principal_refractive_indices": [2.558, 2.733, 2.734], "birefringence": 0.176, "reflectance_below_the_gap": 0.208, "electronic_polarisability_Å3_per_formula_unit": 13.1, "static_permittivity_tensor": [[14.0, 0, 0], [0, 16.3, 0], [0, 0, 13.4]], "electronic_permittivity_tensor": [[6.54, 0, 0], [0, 7.47, 0], [0, 0, 7.47]], "born_charges_e": [{"site": "Ho", "mean": 4.16, "tensor": [[4.07, 0, 0.26], [0, 4.44, 0], [0.38, 0, 3.98]]}, {"site": "Cu", "mean": 0.62, "tensor": [[0.55, 0, -0.04], [0, 0.76, 0], [-0.02, 0, 0.55]]}, {"site": "S1", "mean": -2.45, "tensor": [[-2.59, 0, -1.08], [0, -2.48, 0], [-0.99, 0, -2.28]]}, {"site": "S2", "mean": -2.33, "tensor": [[-2.03, 0, -0.26], [0, -2.71, 0], [-0.08, 0, -2.25]]}], "infrared_active_frequencies_cm-1": [63, 69, 76, 91, 100, 124, 147, 194, 206, 216, 240, 242, 242, 253, 271, 328, 348], "permittivity_that_each_adds": [0.06, 0.04, 0.19, 0.66, 0.15, 0.08, 0.12, 2.82, 1.26, 1.15, 0.1, 0.14, 0.08, 0.07, 0.18, 0.13, 0.19], "other_optical_frequencies_cm-1": [35, 53, 63, 67, 69, 77, 78, 83, 83, 86, 92, 105, 129, 139, 200, 214, 229, 231, 235, 238, 241, 242, 243, 246, 318, 318, 325, 369], "highest_polar_longitudinal_frequency_cm-1": 370}, "structure": {"cell": {"a": 13.345, "b": 3.925, "c": 6.225}, "sites": [["Ho", "4c", 0.1342, 0.25, 0.0009], ["Cu", "4c", 0.4562, 0.25, 0.1225], ["S", "4c", 0.2965, 0.25, 0.258], ["S", "4c", 0.4606, 0.25, 0.7452]], "relaxed_in": "r²SCAN", "starting_structure": "a measured one from the Crystallography Open Database"}, "ground_state": {"method": "r²SCAN", "program": "our DFT code", "energy_above_hull_meV_per_atom": 0, "magnetic_order_without_4f_moments": "none"}, "notes_on_the_results": {"notes": ["Of the 7.42 that the ions add to the mean permittivity, 2.82 comes from the vibration at 194 cm⁻¹ (kinetic energy 79% S and 18% Ho), 1.26 from that at 206 cm⁻¹ (77% S and 16% Cu) and 1.15 from that at 216 cm⁻¹ (72% S, 17% Cu and 11% Ho). The lowest vibration that adds 0.1 or more is at 76 cm⁻¹ (81% Cu and 17% S), and adds 0.19. The polar vibrations' mean frequency, weighted by what each adds and taken over inverse squares, is 162 cm⁻¹. That leaves out those under 76 cm⁻¹, which together add only 0.10.", "The lowest optical vibration's kinetic energy is 53% Ho, 29% Cu and 17% S, and the highest one's 92% S.", "The structure's symmetry forbids piezoelectricity."]}, "run_times": {"this_property": ["Our DFT code, r²SCAN DFPT Γ-point phonons, permittivity and Born charges with their ground state (16 atoms, 48 k-points, 384-point k-mesh for the field's response in a reduced basis): 8.2 min on 16 vCPUs (AMD EPYC)."]}}